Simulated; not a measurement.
{"formula": "HfRh5P", "space_group": "P4/mmm", "property": "relaxed structure and formation energy", "method": {"name": "r²SCAN", "program": "dft", "known_error": "On alloys and other crystals with few anions or none in our tests, it missed measured formation enthalpies by 0.05 eV per atom and volumes by 1.5% on average. Its competing phases and elements may have used any of our builds. Put on one zero, their energies agreed within 0.13 meV per atom in nine of ten, but about one magnetic run in fifty ended in another state."}, "notes": ["A learned potential took the relaxation's first steps, and DFT finished it. No distortion of lower symmetry was looked for, except any that an order of spins or orbitals brings, so the crystal may be unstable against one.", "The values with spin–orbit coupling rest on a further run, with no atom moved. All the others leave it out.", "The hull is built from a list of measured and predicted phases of these elements, in the same method. Most of those were relaxed by a learned potential and then loosely by DFT, which in a few left the potential's cell as it was.", "In our tests the cohesive energies of 22 transition metals missed by 0.4 eV per atom on average, and a compound carries its elements' errors in proportion.", "The states at the Fermi level are averaged over about 0.1 eV.", "A label such as Rh1 counts that element's sites, in the structure's order.", "The formation energy is relative to hcp Hf, fcc Rh and black P (measured enthalpies usually start from red P or else from white P, which lies higher).", "Our list of phases has no other structure of this formula, so none was compared."], "structure": {"cell": {"a": 3.902, "c": 6.714}, "sites": [["Hf", "1a", 0, 0, 0], ["Rh", "1c", 0.5, 0.5, 0], ["Rh", "4i", 0, 0.5, 0.2972], ["P", "1d", 0.5, 0.5, 0.5]], "relaxed_in": "r²SCAN", "before_relaxation": {"source": "a calculated one from the Alexandria database", "space_group": "P4/mmm", "cell": {"a": 3.934, "c": 6.761}, "sites": [["Hf", "1a", 0, 0, 0], ["Rh", "1c", 0.5, 0.5, 0], ["Rh", "4i", 0, 0.5, 0.2968], ["P", "1d", 0.5, 0.5, 0.5]]}}, "values": {"formation_energy_eV_per_atom": -0.794, "energy_above_hull_meV_per_atom": 13, "cohesive_energy_eV_per_atom": 6.07, "band_gap_eV": 0.0, "states_at_fermi_level_per_eV_per_atom": 0.52, "unenhanced_sommerfeld_coefficient_mJ_per_K2_per_mol_of_atoms": 1.23, "density_g_per_cm3": 11.76, "volume_Å3_per_atom": 14.6, "magnetic_order": "none", "formation_energy_with_spin_orbit_eV_per_atom": -0.792, "band_gap_with_spin_orbit_eV": 0.0, "states_at_fermi_level_with_spin_orbit_per_eV_per_atom": 0.53, "dimensions_of_bonding": 3, "is_polar": false, "nearest_neighbours_Å": {"Rh–P": 2.38, "Hf–Rh": 2.76}, "neighbours": {"Hf": "12 Rh (4 at 2.76 and 8 at 2.79 Å) [cuboctahedron]", "Rh1": "4 Hf at 2.76 Å and 8 Rh at 2.79 Å [cuboctahedron]", "Rh2": "2 P at 2.38 Å (110° apart), 7 Rh (1 at 2.72, 4 at 2.76 and 2 at 2.79 Å) and 2 Hf at 2.79 Å", "P": "8 Rh at 2.38 Å [PRh₈ cube]"}, "shortest_distances_of_other_pairs_Å": {"Hf–Hf": 3.9}, "lowest_mixture_of_other_formulas": [{"formula": "HfRh3", "space_group": "Pm-3m", "share_of_atoms": 0.571, "formation_energy_eV_per_atom": -0.779, "structure_is_from": "the Materials Project"}, {"formula": "Rh2P", "space_group": "Fm-3m", "share_of_atoms": 0.429, "formation_energy_eV_per_atom": -0.844, "structure_is_from": "the Materials Project"}], "energy_above_that_mixture_meV_per_atom": 13}, "notes_on_the_results": {"notes": ["No lower state came from starting with parallel spins."]}, "run_times": {"relaxation_and_ground_state": ["The learned potential PET-MAD, first guess at the structure, which DFT may not use (7 atoms): 11 s on 4 vCPUs (AMD EPYC).", "r²SCAN single point, 5 runs (7 atoms): from 8 s (96 k-points, spin-polarised) to 13 s (810 k-points) on 4 vCPUs (AMD EPYC), summing to 54 s.", "r²SCAN relaxation (7 atoms, 384 k-points, 5 steps): 15 s on 4 vCPUs (AMD EPYC).", "r²SCAN relaxation (7 atoms, 810 k-points, 4 steps): 8 s on 16 vCPUs (AMD EPYC).", "r²SCAN single point with band energies (7 atoms, 392 k-points, bands at 205 k-points): 16 s on 4 vCPUs (AMD EPYC).", "r²SCAN single point with density of states (7 atoms, 216 k-points, 1,728-point k-mesh for the density of states): 16 s on 4 vCPUs (AMD EPYC).", "r²SCAN+SOC single point with density of states (7 atoms, 216 k-points, 1,728-point k-mesh for the density of states): 16 s on 16 vCPUs (AMD EPYC).", "Together these used 14 vCPU-minutes."]}}